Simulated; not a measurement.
{"formula": "Y3ZrFe8", "space_group": "R3m", "property": "magnetocrystalline anisotropy and orbital moments", "method": {"name": "r²SCAN with spin–orbit coupling, in the projected form, by second variation, summed by tetrahedra, without the spins' canting", "program": "dft", "known_error": "On 20 ferromagnetic metals in our tests, given their measured structures and orders, it had the measured easy direction for 16 and the anisotropy constant within a factor of two for 10, but another order can reverse its sign. r²SCAN has no unique form for spins that can tilt. On 60 random magnets with small cells, in the DFT code but with smearing, older PAW data and coarser k-meshes, the spin–orbit part in its multicollinear form, which we trust less, differed from the projected form's by a median of 21%, and had the other sign for 6."}, "notes": ["The anisotropy field is 2K/M, the magnetic hardness is √(K/μ₀M²), and the bound on the energy product is for a coercivity as large as that field.", "The anisotropy is for 0 K, and includes the dipolar energy. We haven't tested the orbital moments against measurements.", "An element's sites are numbered as they come in the structure.", "The remaining notes are on the crystal's structure and ground state.", "r²SCAN puts the magnetic metals Cr, Fe and Co too low in energy beside many of their compounds, so one that has been made can seem unstable, most of all where that element is among its competing phases.", "r²SCAN can give a metal moments that are too large, or that the real one lacks, and can choose the wrong order."], "values": {"anisotropy_constant_MJ_per_m3": 0.061, "anisotropy_energy_meV_per_magnetic_atom": 0.0093, "easy_axis": "c", "direction_is_clear_of_the_k_point_error": true, "anisotropy_field_T": 0.18, "magnetic_hardness_parameter": 0.33, "bound_on_the_energy_product_kJ_per_m3": 96, "spin_magnetisation_T": 0.85, "orbital_moments_μB": {"spins along c": {"Y1": -0.007, "Y2": -0.007, "Y3": -0.005, "Zr": -0.025, "Fe1": 0.039, "Fe2": 0.038, "Fe3": 0.047, "Fe4": 0.046}, "spins along a": {"Y1": -0.005, "Y2": -0.007, "Y3": -0.007, "Zr": -0.025, "Fe1": 0.047, "Fe2": 0.049, "Fe3": 0.044, "Fe4": 0.044}}}, "structure": {"cell": {"a": 5.154, "c": 25.287}, "sites": [["Y", "3a", 0, 0, 0], ["Y", "3a", 0, 0, 0.1251], ["Y", "3a", 0, 0, 0.5004], ["Zr", "3a", 0, 0, 0.6252], ["Fe", "3a", 0, 0, 0.3124], ["Fe", "3a", 0, 0, 0.8127], ["Fe", "9b", 0.1659, 0.8341, 0.8975], ["Fe", "9b", 0.1678, 0.8322, 0.3942]], "relaxed_in": "r²SCAN", "starting_structure": "a calculated one from the Alexandria database"}, "ground_state": {"method": "r²SCAN", "program": "dft", "energy_above_hull_meV_per_atom": 44, "magnetic_order": "ferrimagnetic"}, "notes_on_the_results": {"notes": ["Spin–orbit coupling is added to the collinear state by second variation. In r²SCAN the spin moments within atomic spheres are Y1 −0.50, Y2 −0.56, Y3 −0.55, Zr −1.00, Fe1 2.54, Fe2 2.57, Fe3 2.57, Fe4 2.56 μB. The magnetic atoms are taken to be those of Fe1, Fe2, Fe3 and Fe4.", "The easy axis is c. Spins at right angles to it, along a, cost 0.0093 meV per magnetic atom more, so K = 0.061 MJ/m³, to within about 0.023 from the k-points and how they are summed.", "In meV per magnetic atom, the energy along a less that along c is made of +0.0058 from spin–orbit coupling in second variation with smearing, +0.0038 from removing the smearing and −0.0003 from the dipolar fields between the atoms (without a sample's shape). Half the change in each element's spin–orbit energy is Y +0.0063, Zr +0.0043, Fe −0.0049. That splits what two elements cause together equally between them, and would add up to the first part if second order were exact. The shares leave out what removing the smearing adds, so they are at best a rough guide to which element causes the anisotropy.", "Orbital moments are means over a site's atoms, projected on orthogonalised (Löwdin) atomic orbitals, in second variation, and positive where parallel to the atom's spin.", "The dipolar part is summed over the spin density of the run without spin–orbit coupling. It leaves out each atom's field on itself, taking an atom to be all the points that lie nearest to it. With touching spheres as the atoms, it would be −0.0004 meV per magnetic atom, in place of −0.0003.", "In its projected form, r²SCAN sees the spin density only along the direction that is being tested, so a tilt of the spins away from that direction has no exchange field. Symmetry lets the spins cant when they lie along some of these directions. The projected form leaves out the energy of that canting, which can exceed the whole anisotropy, and reverse its sign.", "The finest k-mesh has 1,568 points. The directions' energies are summed on it by tetrahedra, which have no smearing but converge more slowly with the k-mesh. The density, the spin and orbital moments and the elements' shares have a Gaussian smearing of 0.1 eV. The PAW data and the cutoff, of 561 eV, are the defaults of the DFT code."]}, "run_times": {"this_property": ["r²SCAN single point (12 atoms, 196 k-points, spin-polarised): 42 s on 4 vCPUs (Intel Xeon).", "NumPy and SciPy, dipolar sum over the spin density: 9 s on 4 vCPUs (Intel Xeon).", "r²SCAN single point with force-theorem magnetic anisotropy, continued from the converged state (12 atoms, 196 k-points, 1,568-point k-mesh for the non-self-consistent bands, spin-polarised): 6.5 min on 4 vCPUs (Intel Xeon).", "Together these used 29 vCPU-minutes."]}}